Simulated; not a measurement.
{"formula": "CdCr2S4", "space_group": "Fd-3m", "property": "Bader charges", "method": {"name": "r²SCAN, with Bader's analysis of the density", "program": "our DFT code", "known_error": "In our tests on over 100 crystals, our DFT code's and VASP's mean charges of an element differed by 0.01 e in the median, and by about 0.3 e at most, in perchlorates, where our DFT code's match a calculation with all the electrons."}, "notes": ["A Bader charge is not an oxidation state: in a salt it's usually smaller, and in an alloy it also counts how the atoms share the space.", "Our own script averages the atoms' charges, and gives any maximum of the density on a bond between two like atoms of a non-metal or metalloid to those atoms.", "The remaining notes are on the crystal's structure and ground state.", "r²SCAN can choose the wrong magnetic order, or give one to a crystal that really has none."], "caution": "The crystal's structure or ground state is in some doubt; see the notes after the results.", "values": {"mean_charges_e": {"Cd": 0.94, "Cr": 1.43, "S": -0.95}, "mean_basin_volumes_Å3": {"Cd": 19.9, "Cr": 9.9, "S": 24.1}}, "structure": {"origin_choice": 2, "cell": {"a": 10.284}, "sites": [["Cd", "8a", 0.125, 0.125, 0.125], ["Cr", "16d", 0.5, 0.5, 0.5], ["S", "32e", 0.2652, 0.2652, 0.2652]], "relaxed_in": "r²SCAN", "starting_structure": "a measured one from the Crystallography Open Database"}, "ground_state": {"method": "r²SCAN", "program": "our DFT code", "energy_above_hull_meV_per_atom": 0, "magnetic_order": "ferromagnetic"}, "notes_on_the_results": {"notes": ["The remaining notes are on the crystal's structure and ground state.", "The gap depends on the magnetic order: on the k-points of the final runs in r²SCAN, an order with opposed spins at +12.9 meV per Cr has a gap about 0.5 eV wider than the given order's.", "Without a U, the gap in r²SCAN of a compound with moments on an open d shell can be several times too narrow."]}, "run_times": {"this_property": ["Our DFT code, r²SCAN single point with Bader charges (14 atoms, 6×6×6 k-mesh, spin-polarised): 33 s on 4 vCPUs (AMD EPYC)."]}}